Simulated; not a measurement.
{"material": "amorphous SiO₂/largely crystalline HfO₂ with an oxide layer of 75% Sc and 25% Y", "family": "dipole layers between amorphous silica and largely crystalline hafnia", "design": {"dopant": "Y", "codopant": "Sc", "share": 75}, "added_cations_1e14_per_cm2": {"Sc": 5.44, "Y": 1.81}, "method": "Learned potentials made this structure. NEP89 quenched the two films, and PET-MAD relaxed them, and then, with every mass set to 25 u, melted the middle of the stack at 5000 K, held it at 3200 K for 4.5 ps, cooled it to 1400 K in 9 ps and then to 100 K, and relaxed it. r²SCAN at 500 eV (PAW, Γ point, dipole correction) then relaxed it for up to 12 steps, towards 0.12 eV/Å. Atoms tagged 0 stayed where the potentials put them, and those tagged 2 moved as one body. The undoped stacks' and crystalline oxides' values were calculated beforehand in the DFT code, with the same PAW files. A threshold shift is the vacuum step of a blank, which is the same stack with a layer of HfO₂, less this stack's.", "check_against_measurements": "This method missed its check: for six elements, differences between mean shifts were 0.32 V off, where 0.25 was allowed and predicting no change gives 0.44. That supports a large change's direction, and not its size. The other quantities are unchecked. Measured with Sc alone, in other stacks: −0.05 V for a whole film of its oxide, with fixed charge taken out (Adachi et al., ECS Transactions 11(4), 157, 2007). Measured with Y alone, in other stacks: −0.14 V for 0.1 nm of its oxide, and −0.22 V for 0.7 nm (Zheng et al., IEEE Transactions on Electron Devices, 2022).", "limits": "There is no silicon channel, gate metal or fixed charge, and the layer was put at the interface by hand. The potentials have no explicit long-range electrostatics. PET-MAD's energies favour large dipoles more than r²SCAN's do, so it probably exaggerates differences between layers. The slab's free faces can set its gap. The melt's height is fixed by an assumed volume for each oxide, which the added thickness mostly repeats.", "note": "This is one small glass. Its step scatters from glass to glass by 0.6 to 1.2 V, depending on the layer, so only the mean of many is a prediction. A state's shares are as the DFT code divides it among the atoms, and another division would give other shares.", "zero_of_the_shifts": "The blank only adds HfO₂ to HfO₂, which should shift nothing, yet its vacuum step lies 0.26 ± 0.05 V from that of the stack with no layer, for an unknown cause. So the zero of these shifts is unsure by about that much, and those from the blank were mostly more negative than the measured ones. This layer's mean shift is negative from the blank and positive from the stack with no layer, so the calculation doesn't show which way it moves a threshold.", "threshold_shift_of_all_cells_V": {"mean": -0.136, "standard_error": 0.066, "cells": 128, "mean_from_the_stack_with_no_layer": 0.129}, "r2SCAN": {"vacuum_step_hafnia_less_silica_eV": -1.89, "slab_gap_eV": 3.992, "highest_filled_state_shares": {"Si": 0.01, "O": 0.95, "Hf": 0.01, "Sc": 0.03, "Y": 0.0}, "lowest_empty_state_shares": {"Si": 0.0, "O": 0.39, "Hf": 0.55, "Sc": 0.05, "Y": 0.0}, "threshold_shift_V": 1.269, "largest_force_left_eV_per_angstrom": 0.118, "dopants": {"Sc": {"effective_coordination_number": 4.6, "oxygen_bond_angstrom": 2.045, "share_of_its_oxygens_on_Si": 0.43, "share_of_its_oxygens_on_Hf": 0.52}, "Y": {"effective_coordination_number": 6.24, "oxygen_bond_angstrom": 2.324, "share_of_its_oxygens_on_Si": 0.46, "share_of_its_oxygens_on_Hf": 0.54}}, "Si_O_Si_bridges": 38, "oxygens_on_one_Si": 20, "O_O_bonds": 0}, "structure_from_the_learned_potentials": {"cell_angstrom": [10.5, 10.5, 29.0], "elements": "Si O O Si Si O O O O Si O O O Si O Si O Si O O O O Si O Si Si Si Si O O Si O O O Si Si Si Si O O O O Si O O O Si O O O O O O O O Si O O O O O O O O O Si O Si O Si O Si O O O Hf O O Hf O Hf Hf Hf O O Hf Hf O Hf O O O Hf O Hf O O O O O Hf Hf O O Hf O Hf O O O O O O Hf Hf O O Hf O O O O O Hf O Hf O O O Hf O Hf O O O Hf Hf O O Hf O O O O O O O O O Sc Sc Sc O O O O Y Sc O O Sc Y Sc O", "tags": "01111010111010101101110001110011001101001000010100111111110111100010000121221121212121122221121111212221221111211112212212112222221221121211212111111111111111111111", "positions_angstrom": [[6.169, 8.598, 8.518], [7.788, 1.968, 12.805], [10.002, 3.264, 9.581], [10.381, 8.597, 11.79], [9.117, 2.853, 13.173], [3.147, 6.063, 6.758], [1.298, 7.934, 11.346], [7.966, 6.501, 6.015], [5.5, 7.936, 9.905], [9.335, 4.773, 18.889], [4.004, 5.493, 13.488], [3.481, 0.656, 8.178], [7.43, 9.712, 11.779], [1.668, 5.991, 7.448], [1.383, 3.136, 16.064], [1.436, 3.488, 6.149], [9.69, 7.852, 13.059], [1.053, 0.82, 12.759], [7.749, 8.847, 8.709], [9.788, 6.173, 15.87], [5.471, 1.084, 10.162], [9.126, 8.754, 16.398], [9.06, 3.06, 6.495], [9.16, 4.525, 7.139], [2.323, 1.757, 8.366], [10.438, 4.122, 10.863], [4.918, 4.519, 12.499], [1.525, 6.575, 10.494], [2.502, 4.258, 5.136], [5.231, 5.897, 5.358], [8.592, 7.696, 9.495], [9.304, 3.966, 11.997], [0.892, 1.212, 8.887], [1.892, 6.64, 8.928], [6.172, 6.992, 11.072], [2.678, 6.422, 13.012], [6.396, 6.218, 6.502], [6.563, 9.223, 13.006], [6.425, 4.864, 7.439], [9.197, 1.808, 7.528], [4.647, 7.941, 15.876], [5.918, 7.503, 7.358], [6.14, 3.351, 6.862], [2.119, 2.193, 6.813], [5.834, 2.175, 7.932], [2.907, 2.748, 9.529], [3.899, 4.96, 5.786], [6.038, 7.704, 12.579], [10.445, 3.09, 5.555], [4.702, 3.563, 6.113], [4.008, 10.31, 18.44], [2.276, 1.308, 11.79], [0.165, 5.69, 10.567], [1.382, 3.651, 11.433], [5.59, 5.486, 11.375], [2.673, 2.75, 11.134], [5.884, 3.816, 13.59], [8.916, 0.911, 9.975], [7.493, 2.953, 5.98], [2.766, 6.038, 11.404], [7.685, 6.8, 10.525], [9.637, 8.5, 10.375], [0.021, 1.995, 13.188], [9.209, 6.753, 8.346], [0.376, 6.528, 6.528], [5.028, 0.92, 8.597], [0.199, 10.134, 12.126], [9.854, 1.72, 9.011], [5.696, 10.062, 8.097], [9.309, 6.097, 6.898], [1.32, 4.409, 7.509], [2.281, 6.451, 17.852], [7.333, 10.11, 22.046], [5.304, 4.99, 16.359], [2.08, 2.374, 23.812], [5.584, 3.746, 22.336], [5.823, 10.05, 16.547], [9.548, 0.872, 15.67], [3.835, 6.329, 23.439], [7.676, 0.797, 17.988], [2.083, 3.744, 22.339], [7.806, 10.498, 16.132], [9.083, 8.996, 22.339], [5.857, 1.153, 19.912], [5.586, 5.184, 23.863], [7.299, 2.698, 19.386], [9.599, 8.206, 18.29], [7.332, 7.584, 21.855], [0.335, 6.331, 23.439], [0.33, 7.583, 21.855], [9.083, 7.625, 23.812], [5.716, 6.463, 18.733], [8.757, 7.49, 14.775], [5.585, 10.434, 23.862], [0.592, 4.895, 15.23], [5.342, 10.25, 13.36], [2.15, 10.494, 20.176], [0.366, 4.684, 18.493], [2.08, 7.624, 23.814], [2.004, 10.018, 16.55], [2.082, 8.995, 22.34], [7.335, 6.33, 23.438], [3.828, 7.583, 21.856], [6.842, 1.752, 15.464], [0.333, 1.081, 23.437], [0.333, 10.108, 22.049], [0.37, 1.131, 19.984], [8.868, 6.341, 19.095], [1.979, 2.673, 20.077], [0.994, 7.402, 18.33], [0.329, 2.332, 21.853], [3.736, 2.5, 18.23], [0.754, 1.675, 18.06], [1.87, 3.42, 18.141], [7.374, 10.24, 19.683], [9.083, 10.434, 23.862], [3.827, 2.332, 21.853], [7.088, 7.214, 19.845], [0.335, 4.86, 22.049], [2.084, 10.433, 23.863], [2.965, 5.18, 18.65], [5.581, 2.375, 23.808], [0.156, 9.812, 18.78], [2.159, 9.368, 18.386], [2.086, 5.182, 23.864], [3.834, 1.081, 23.437], [9.08, 2.375, 23.808], [3.834, 4.859, 22.049], [5.581, 7.625, 23.81], [9.084, 3.746, 22.337], [8.949, 3.864, 20.193], [7.334, 1.082, 23.435], [3.833, 10.108, 22.049], [6.175, 2.997, 17.708], [4.188, 1.405, 15.209], [5.583, 8.996, 22.338], [3.786, 1.321, 19.906], [7.329, 2.335, 21.852], [5.822, 3.869, 20.134], [0.895, 1.14, 15.939], [9.084, 5.184, 23.862], [8.785, 8.774, 20.205], [7.334, 4.861, 22.047], [5.866, 8.866, 20.212], [1.993, 5.819, 16.404], [7.382, 8.547, 18.259], [2.986, 7.866, 13.598], [3.322, 7.708, 18.11], [9.231, 3.722, 14.575], [4.992, 4.608, 18.338], [5.644, 1.779, 13.897], [5.124, 1.387, 16.943], [7.449, 9.134, 14.408], [8.368, 4.028, 17.839], [8.867, 1.128, 20.133], [1.713, 0.382, 14.175], [3.615, 9.621, 14.746], [5.241, 6.349, 14.983], [4.012, 3.308, 11.884], [1.375, 5.661, 13.633], [5.224, 8.491, 17.705], [7.291, 4.019, 15.865], [7.296, 0.963, 10.988], [7.246, 6.226, 14.874]]}, "structure_after_r2SCAN": {"cell_angstrom": [10.5, 10.5, 29.0], "elements": "Si O O Si Si O O O O Si O O O Si O Si O Si O O O O Si O Si Si Si Si O O Si O O O Si Si Si Si O O O O Si O O O Si O O O O O O O O Si O O O O O O O O O Si O Si O Si O Si O O O Hf O O Hf O Hf Hf Hf O O Hf Hf O Hf O O O Hf O Hf O O O O O Hf Hf O O Hf O Hf O O O O O O Hf Hf O O Hf O O O O O Hf O Hf O O O Hf O Hf O O O Hf Hf O O Hf O O O O O O O O O Sc Sc Sc O O O O Y Sc O O Sc Y Sc O", "tags": "01111010111010101101110001110011001101001000010100111111110111100010000121221121212121122221121111212221221111211112212212112222221221121211212111111111111111111111", "positions_angstrom": [[6.169, 8.598, 8.518], [7.765, 1.965, 12.747], [9.997, 3.272, 9.547], [10.368, 8.594, 11.758], [9.091, 2.855, 13.106], [3.147, 6.063, 6.758], [1.292, 7.948, 11.321], [7.966, 6.501, 6.015], [5.482, 7.937, 9.889], [9.317, 4.698, 18.747], [3.965, 5.458, 13.436], [3.481, 0.656, 8.178], [7.404, 9.686, 11.706], [1.668, 5.991, 7.448], [1.352, 3.116, 15.97], [1.436, 3.488, 6.149], [9.683, 7.827, 13.01], [1.023, 0.824, 12.678], [7.749, 8.847, 8.709], [9.804, 6.201, 15.832], [5.45, 1.09, 10.163], [9.089, 8.752, 16.288], [9.06, 3.06, 6.495], [9.16, 4.525, 7.139], [2.323, 1.757, 8.366], [10.415, 4.14, 10.825], [4.884, 4.504, 12.44], [1.506, 6.587, 10.478], [2.502, 4.258, 5.136], [5.231, 5.897, 5.358], [8.584, 7.688, 9.485], [9.265, 3.976, 11.939], [0.892, 1.212, 8.887], [1.892, 6.64, 8.928], [6.148, 6.972, 11.033], [2.647, 6.398, 12.977], [6.396, 6.218, 6.502], [6.537, 9.204, 12.932], [6.425, 4.864, 7.439], [9.197, 1.808, 7.528], [4.651, 7.911, 15.784], [5.918, 7.503, 7.358], [6.14, 3.351, 6.862], [2.119, 2.193, 6.813], [5.834, 2.175, 7.932], [2.902, 2.786, 9.492], [3.899, 4.96, 5.786], [6.012, 7.677, 12.54], [10.445, 3.09, 5.555], [4.702, 3.563, 6.113], [3.971, 10.272, 18.303], [2.226, 1.307, 11.69], [0.137, 5.713, 10.549], [1.36, 3.675, 11.404], [5.548, 5.47, 11.314], [2.637, 2.763, 11.088], [5.872, 3.826, 13.522], [8.934, 0.911, 9.988], [7.493, 2.953, 5.98], [2.745, 6.032, 11.372], [7.666, 6.786, 10.502], [9.627, 8.497, 10.349], [-0.003, 2.002, 13.11], [9.209, 6.753, 8.346], [0.376, 6.528, 6.528], [5.028, 0.92, 8.597], [0.151, 10.133, 12.095], [9.854, 1.72, 9.011], [5.696, 10.062, 8.097], [9.309, 6.097, 6.898], [1.32, 4.409, 7.509], [2.277, 6.41, 17.75], [7.312, 10.0, 21.905], [5.244, 4.933, 16.25], [2.058, 2.265, 23.67], [5.562, 3.636, 22.195], [5.799, 10.018, 16.445], [9.538, 0.857, 15.571], [3.814, 6.22, 23.298], [7.652, 0.747, 17.863], [2.062, 3.635, 22.197], [7.782, 10.492, 15.988], [9.061, 8.886, 22.198], [5.834, 1.076, 19.763], [5.565, 5.074, 23.721], [7.29, 2.622, 19.239], [9.578, 8.133, 18.148], [7.31, 7.474, 21.713], [0.314, 6.221, 23.298], [0.309, 7.473, 21.713], [9.062, 7.516, 23.671], [5.703, 6.39, 18.594], [8.732, 7.466, 14.71], [5.564, 10.324, 23.72], [0.559, 4.885, 15.17], [5.321, 10.229, 13.288], [2.128, 10.433, 20.055], [0.353, 4.623, 18.371], [2.059, 7.514, 23.673], [1.982, 9.974, 16.426], [2.061, 8.885, 22.199], [7.314, 6.221, 23.297], [3.807, 7.473, 21.714], [6.795, 1.715, 15.342], [0.312, 0.972, 23.295], [0.312, 9.999, 21.907], [0.349, 1.052, 19.852], [8.842, 6.258, 18.939], [1.96, 2.623, 19.956], [0.977, 7.349, 18.207], [0.308, 2.223, 21.711], [3.729, 2.471, 18.105], [0.788, 1.598, 17.943], [1.867, 3.376, 18.024], [7.356, 10.16, 19.546], [9.062, 10.324, 23.721], [3.805, 2.223, 21.712], [7.075, 7.127, 19.703], [0.314, 4.75, 21.908], [2.063, 10.323, 23.722], [2.941, 5.141, 18.556], [5.559, 2.266, 23.666], [0.119, 9.745, 18.65], [2.123, 9.323, 18.254], [2.065, 5.073, 23.722], [3.812, 0.972, 23.296], [9.059, 2.266, 23.667], [3.812, 4.749, 21.907], [5.56, 7.516, 23.669], [9.062, 3.637, 22.195], [8.93, 3.791, 20.054], [7.313, 0.972, 23.294], [3.811, 9.999, 21.908], [6.164, 2.957, 17.582], [4.148, 1.401, 15.108], [5.561, 8.887, 22.196], [3.769, 1.263, 19.764], [7.308, 2.225, 21.71], [5.803, 3.772, 20.01], [0.881, 1.122, 15.83], [9.063, 5.074, 23.721], [8.763, 8.675, 20.072], [7.313, 4.752, 21.905], [5.846, 8.778, 20.078], [2.002, 5.785, 16.297], [7.362, 8.471, 18.138], [2.967, 7.834, 13.566], [3.305, 7.67, 18.007], [9.199, 3.715, 14.509], [4.96, 4.545, 18.218], [5.577, 1.772, 13.785], [5.102, 1.353, 16.832], [7.431, 9.115, 14.319], [8.376, 3.943, 17.691], [8.848, 1.042, 20.005], [1.717, 0.391, 14.076], [3.6, 9.593, 14.681], [5.222, 6.319, 14.896], [3.981, 3.281, 11.86], [1.33, 5.648, 13.572], [5.21, 8.456, 17.601], [7.238, 3.984, 15.749], [7.293, 0.955, 10.947], [7.233, 6.199, 14.846]]}, "run_times": ["melt and quench of 2 cells with the learned potential PET-MAD, 64 runs (164 atoms): 3,015 to 5,520 s each on 4 vCPUs (AMD EPYC, Intel Xeon).", "r²SCAN relaxation, 128 runs (164 atoms): 101 to 997 s each on 16 vCPUs (AMD EPYC, Intel Xeon).", "HSE06 single point, 4 runs (164 atoms): 421 to 898 s each on 16 vCPUs (AMD EPYC, Intel Xeon)."]}